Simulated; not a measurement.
{"formula": "Mn3O4", "space_group": "Fd-3m", "property": "relaxed structure and ground state", "method": {"name": "LDA", "program": "dft", "in_general": "The crystal is relaxed with density functional theory in a plane-wave PAW code, using LDA, the local density approximation, with spin. DFT starts from a learned potential's guess (PET-MAD or PET-OMat) where that lies near the starting structure, and from the starting structure too where the guess goes far. A few collinear magnetic orders are tried wherever a moment survives, and the relaxation keeps the starting symmetry unless such an order lowers it. All this is at 0 K, for perfectly ordered crystals, without zero-point energy, spin–orbit coupling, a Hubbard U or long-range dispersion forces.", "caveats": ["The ground state's runs didn't search the filling of the open d or f shell, so a state of lower energy, perhaps with a gap, may have been missed.", "Its PAW files were made for PBE, and in tests two programs' LDA formation energies typically differed by 0.01 eV per atom, and by 0.02 in oxides."]}, "notes": ["The Mn ions lie on a symmetry axis with their d level partly filled, and no run started from a Jahn–Teller distortion that alternates from ion to ion. So LDA could have missed a gap that needs such a distortion, or an order of the orbitals or charges."], "caution": "Some of these results are doubtful; see the notes after them.", "structure": {"origin_choice": 2, "cell": {"a": 8.074}, "sites": [["Mn", "8a", 0.125, 0.125, 0.125], ["Mn", "16d", 0.5, 0.5, 0.5], ["O", "32e", 0.2616, 0.2616, 0.2616]], "relaxed_in": "LDA", "starting_structure": "a measured one from the Crystallography Open Database", "before_relaxation": {"space_group": "I4_1/amd", "origin_choice": 2, "cell": {"a": 5.769, "c": 9.46}, "sites": [["Mn", "4a", 0, 0.75, 0.125], ["Mn", "8d", 0, 0, 0.5], ["O", "16h", 0, 0.0277, 0.2592]]}}, "values": {"volume_Å3_per_atom": 9.4, "density_g_per_cm3": 5.78, "formation_energy_eV_per_atom": -1.693, "band_gap_eV": 0.0, "magnetic_order": "ferrimagnetic", "net_spin_moment_μB_per_formula_unit": 4.0, "largest_atomic_spin_moment_μB": 3.36}, "measured": ["Measured at 295 K, in space group I4_1/amd: a = 5.769 Å and c = 9.460 Å (Baron et al., American Mineralogist 83, 786, 1998; COD 9001963). The relaxed volume is 16.4% smaller. The relaxed crystal is more symmetric than the measured one: its cell's shape differs by strains of up to 9.9%, and its atoms are displaced by up to 0.03 Å."], "notes_on_the_results": {"notes": ["Relaxed Mn₃O₄: space group Fd-3m, 14 atoms in the primitive cell, 9.40 Å³ per atom, 5.78 g/cm³", "The crystal began in space group I4_1/amd with 14 atoms in the primitive cell, and ended within 0.03 Å of this higher symmetry.", "Neighbours: Mn1 has 4 O at 1.91 Å [MnO₄ tetrahedron]. Mn2 has 6 O at 1.93 Å [MnO₆ octahedron, angles 84 to 96°]. O has 4 Mn (1 at 1.91 and 3 at 1.93 Å). The shortest Mn–Mn distance is 2.85 Å.", "Formation energy: −1.693 eV per atom, from α-Mn (space group I-43m) and O₂ molecules.", "Magnetism: undecided, since the lowest states are too close to rank with confidence. One has a net moment of 0.8 μB per formula unit, and the results here are for another, which is ferrimagnetic, with a net moment of 4.00 μB per formula unit (μ₀M = 0.709 T). Spins are parallel out to 2.85 Å, and opposed in half of the Mn1–Mn2 pairs at 3.35 Å and in all of the Mn1–Mn1 pairs at 3.50 Å. The moments within atomic spheres, whose radii are about 0.4 of each atom's shortest bond and so grow with it, are Mn1 3.21 and −3.36; Mn2 1.73; O ±0.03 μB.", "This is the lowest state found from 21 collinear starts. On the structure relaxed from parallel spins, rougher runs with fewer k-points give the states these energies in meV per Mn, by the share of pairs that are opposed: this order (none of Mn2–Mn2 at 2.87 Å and half of Mn1–Mn2 at 3.36 Å), −37; none of Mn2–Mn2 at 2.87 Å and all of Mn1–Mn2 at 3.36 Å, −35; parallel, 0. With each relaxed and with the full k-points, this state lies 42 meV per Mn below parallel spins. The list leaves out further states, from +0.3 up.", "This order shifts atoms by up to 0.02 Å, which is averaged out in the structure above.", "Band gap (LDA): none, so it is a metal. The density of states at the Fermi level, averaged over about 0.1 eV, is 0.77 per eV per atom. Its spin polarisation is 97%, in favour of the minority spin. It is on the verge of being a half-metal, and isn't counted as one: the majority spin has a gap of 0.58 eV, with the Fermi level within 0.05 eV of its upper edge."]}, "run_times": {"this_calculation": ["LDA single point, 26 runs (spin-polarised): from 6 s (14 atoms, 128 k-points, light settings) to 1.8 min (14 atoms, 9×9×9 k-mesh) on 4 vCPUs (Intel Xeon), summing to 13 min.", "LDA single point, 2 runs (spin-polarised): 15 s (28 atoms, 64 k-points, light settings) and 31 s (14 atoms, 288 k-points) on 16 vCPUs (Intel Xeon).", "LDA relaxation, 7 runs (spin-polarised): from 28 s (14 atoms, 7×7×7 k-mesh, 9 steps) to 7.2 min (28 atoms, 160 k-points, 12 steps) on 16 vCPUs, summing to 20 min.", "LDA single point with band energies (14 atoms, 9×9×9 k-mesh, bands at 72 k-points, spin-polarised): 34 s on 16 vCPUs (Intel Xeon).", "LDA single point with band energies (14 atoms, 9×9×9 k-mesh, bands at 15 k-points, spin-polarised): 84 s on 4 vCPUs (Intel Xeon).", "Together these used 6.7 vCPU-hours."]}}